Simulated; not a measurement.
{"formula": "NiCu5Au4", "space_group": "P4/mmm", "property": "Mössbauer parameters", "of": {"nucleus": "197Au"}, "method": {"name": "r²SCAN", "program": "dft", "known_error": "Those of linear gold(I) were 11 to 38% too small, and those of square-planar gold(III) up to 1.9 mm/s off, most of all where the measured one is near zero."}, "notes": ["Spin–orbit coupling is left out, which can move the gradients at and beside Au. In our tests it moved some heavy elements' by next to nothing, and Bi's in Bi₂Se₃ by over half."], "structure": {"cell": {"a": 2.827, "c": 17.258}, "sites": [["Ni", "1a", 0, 0, 0], ["Cu", "1d", 0.5, 0.5, 0.5], ["Cu", "2h", 0.5, 0.5, 0.0806], ["Cu", "2h", 0.5, 0.5, 0.2897], ["Au", "2g", 0, 0, 0.1846], ["Au", "2g", 0, 0, 0.395]], "relaxed_in": "r²SCAN", "starting_structure": "a calculated one from the Alexandria database"}, "values": {"sites": {"Au1": {"isomer_shift_mm_per_s": null, "quadrupole_splitting_mm_per_s": 0.39, "Vzz_1e21_V_per_m2": 3.72, "asymmetry": 0, "Vzz_axis": "along c"}, "Au2": {"isomer_shift_mm_per_s": null, "quadrupole_splitting_mm_per_s": 0.76, "Vzz_1e21_V_per_m2": 7.17, "asymmetry": 0, "Vzz_axis": "along c"}}}, "ground_state": {"method": "r²SCAN", "program": "dft", "energy_above_hull_meV_per_atom": 32, "magnetic_order": "none"}, "notes_on_the_results": {"notes": ["The parameters are for atoms at rest. Velocities are for the γ ray of 77.3 keV. The splitting has the sign of eQVzz, for the ground level's tabulated quadrupole moment Q of +547 mb (Stone, IAEA, INDC(NDS)-0833, 2021). A site's number counts its element's sites in the structure's order.", "At Au1 the isomer shift comes out as +1.30 mm/s.", "At Au2 the isomer shift comes out as +1.46 mm/s.", "By Löwdin's projections in the DFT code, Au1's d orbitals hold 9.75 electrons, and dxy + dx²−y² − (dxz + dyz)/2 − dz² is −0.01, with z along the axis of Vzz; Au2's d orbitals hold 9.75 electrons, and dxy + dx²−y² − (dxz + dyz)/2 − dz² is −0.02, with z along the axis of Vzz. These counts move charge from anions to cations, so they compare only between sites with like neighbours, and to about 0.03 electron. A positive imbalance makes Vzz more positive, but uneven p orbitals, which aren't counted, often outweigh it.", "The isomer shift is against a source in Pt, from the density at the nucleus by a straight line that is fitted to the measured shifts of 12 sites. It misses those by nearly a fifth of their range, so the shift isn't given as a value."]}, "run_times": {"this_property": ["r²SCAN single point with electric field gradients (10 atoms, 2,904 k-points): 2.1 min on 4 vCPUs (Intel Xeon).", "r²SCAN single point with electric field gradients on a coarser k-mesh as a check (10 atoms, 1,452 k-points): 40 s on 4 vCPUs (Intel Xeon).", "r²SCAN single point (10 atoms, 676 k-points): 45 s on 4 vCPUs (AMD EPYC).", "Together these used 14 vCPU-minutes."]}}